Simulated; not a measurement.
{"formula": "RuIn3", "space_group": "P4_2/mnm", "property": "thermal expansion", "method": {"name": "the quasi-harmonic approximation to first order (Grüneisen's relation), by finite displacements in r²SCAN", "program": "The DFT code for the forces and stresses, with our own scripts for the phonons and their sums", "known_error": "In our test of r²SCAN on 31 insulators without moments, mostly simple and all bonded in three dimensions, the mean coefficient near 300 K was typically 9% from the measured one, and nine in ten were within 20%, while the seven whose axes were compared, all uniaxial, were typically 1 × 10⁻⁶/K off along an axis and 4 at worst, which a crystal that expands more may exceed."}, "notes": ["The phonons are frozen waves at 2 special wavevectors, in supercells of up to 32 atoms, with the crystal pulled and pushed by up to 0.8%.", "The modes and the stiffness are kept as at 0 K, so above 300 K a real crystal's coefficient usually rises further than these do.", "The full quasi-harmonic approximation, which lets the crystal soften as it swells and here, as a simplification, takes each frequency as a straight line in the strain, tends to overshoot in insulators.", "The listed modes are at the volume of 0 K, and their Grüneisen parameters are for pressure from all sides. A single mode's is less sure than a group's, above all at a low frequency.", "Left out are defects, melting and other changes of phase, and any anharmonicity beyond the modes' shift with strain.", "A mean coefficient is over the directions, and at one temperature unless a range is named. The bulk moduli are Reuss's bound. Those at 0 and 300 K are the static lattice's at those temperatures' volumes, so they have only the softening that comes from swelling. The modes are grouped by frequency, and their Grüneisen parameters are weighted by heat capacity. Those, the thermal pressures and any compliances are at the volume of 0 K with zero-point motion, and the mean coefficient is the thermal pressure over three times the modulus there.", "The remaining notes are on the crystal's structure and ground state.", "In an intermetallic compound, boride, carbide or silicide of a transition metal, the gap in r²SCAN can be too wide as well as too narrow."], "values": {"mean_linear_expansion_at_300_K_1e-6_per_K": 8.1, "expansion_by_axis_at_300_K_1e-6_per_K": {"a": 8.4, "b": 8.4, "c": 7.6}, "thermal_pressure_by_axis_at_300_K_MPa_per_K": {"a": 2.4, "b": 2.4, "c": 2.1}, "compliances_at_0_K_per_TPa": {"S11 + S12": 6.69, "S13": -3.78, "S33": 12.6}, "mean_linear_expansion_by_temperature_1e-6_per_K": {"100 K": 5.7, "200 K": 7.6, "300 K": 8.1, "400 K": 8.3, "500 K": 8.4, "700 K": 8.5, "1000 K": 8.5, "1300 K": 8.5}, "mean_linear_expansion_from_300_to_1000_K_1e-6_per_K": 8.4, "fully_quasi_harmonic_expansion_at_300_K_1e-6_per_K": 8.5, "mean_gruneisen_parameter_at_300_K": 1.27, "mean_frequency_by_third_of_the_modes_cm-1": {"lowest": 70, "middle": 122, "highest": 203}, "gruneisen_parameter_by_third_of_the_modes": {"lowest": 0.6, "middle": 1.4, "highest": 1.9}, "part_of_mean_expansion_by_third_of_the_modes_1e-6_per_K": {"lowest": 1.3, "middle": 2.9, "highest": 3.9}, "thermal_pressure_at_300_K_MPa_per_K": 2.2, "zero_point_swelling_percent_of_volume": 0.29, "volume_at_300_K_Å3_per_atom": 22.68, "density_at_300_K_g_per_cm3": 8.15, "static_bulk_modulus_GPa": 94, "bulk_modulus_at_0_K_GPa": 92, "bulk_modulus_at_300_K_GPa": 90, "heat_capacity_at_constant_pressure_at_300_K_J_per_K_mol_atoms": 24.2, "specific_heat_at_300_K_J_per_g_K": 0.217, "calculated_wavevectors": [{"at": "X", "percent_of_zone": 50.0, "modes_as_cm-1_and_gruneisen_parameter": [[52, 0.3], [52, 0.3], [53, 0.2], [53, 0.2], [59, 0.3], [59, 0.3], [64, 0.3], [64, 0.3], [72, 0.8], [72, 0.8], [81, 1.1], [81, 1.1], [84, 0.9], [84, 0.9], [92, 1.1], [92, 1.1], [97, 1.6], [97, 1.6], [111, 1.7], [111, 1.7], [118, 0.8], [118, 0.8], [119, 0.8], [119, 0.8], [129, 1.6], [129, 1.6], [130, 1.4], [130, 1.4], [136, 1.3], [136, 1.3], [144, 2.0], [144, 2.0], [152, 1.4], [152, 1.4], [166, 1.7], [166, 1.7], [188, 2.21], [188, 2.21], [209, 1.99], [209, 1.99], [212, 2.27], [212, 2.27], [218, 2.12], [218, 2.12], [230, 1.66], [230, 1.66], [250, 1.73], [250, 1.73]]}, {"at": "R", "percent_of_zone": 50.0, "modes_as_cm-1_and_gruneisen_parameter": [[44, 0.0], [44, 0.0], [55, -0.5], [55, -0.5], [61, 0.8], [61, 0.8], [64, 0.7], [64, 0.7], [79, 0.8], [79, 0.8], [85, 1.0], [85, 1.0], [87, 0.8], [87, 0.8], [95, 0.7], [95, 0.7], [97, 1.3], [97, 1.3], [107, 0.9], [107, 0.9], [113, 1.7], [113, 1.7], [120, 1.3], [120, 1.3], [123, 0.9], [123, 0.9], [125, 1.7], [125, 1.7], [143, 1.4], [143, 1.4], [146, 1.4], [146, 1.4], [153, 1.9], [153, 1.9], [158, 2.0], [158, 2.0], [195, 1.97], [195, 1.97], [198, 2.09], [198, 2.09], [216, 2.18], [216, 2.18], [222, 2.12], [222, 2.12], [235, 1.69], [235, 1.69], [241, 1.74], [241, 1.74]]}]}, "measured": ["The measured heat capacity is 25 J/(K·mol of atoms), at 300 K, by calorimetry (Bogdanov et al., arXiv:cond-mat/0703563, 2007).", "Measured: heat capacity 100 J/(mol K) (single crystal, 300 K, specific heat).", "Measured: heat capacity 100 J/(mol K), or 25 J/(K·mol of atoms) (single crystal, 300 K, specific heat)."], "structure": {"cell": {"a": 7.023, "c": 7.298}, "sites": [["Ru", "4f", 0.1561, 0.1561, 0], ["In", "4c", 0, 0.5, 0], ["In", "8j", 0.3449, 0.3449, 0.2636]], "relaxed_in": "r²SCAN", "starting_structure": "a calculated one from the Materials Project"}, "ground_state": {"method": "r²SCAN", "program": "dft", "energy_above_hull_meV_per_atom": 0, "magnetic_order": "none"}, "notes_on_the_results": {"notes": ["As a check, a set that samples the zone more coarsely (one special wavevector, in a supercell of 32 atoms) gives a mean coefficient of 8.1 × 10⁻⁶/K and a mean Grüneisen parameter of 1.27, both at 300 K. Along an axis the two sets' coefficients differ by up to 0.8 × 10⁻⁶/K. Both sets were chosen by the learned potentials PET-OMAD and PET-MAD, which give 8.1 and 7.5 × 10⁻⁶/K for the mean coefficient at 300 K, on structures that the potentials relaxed and DFT didn't.", "In the coarser set of wavevectors, the Grüneisen parameters of the groups of modes differ by up to 0.11, and their mean frequencies by up to 2%.", "Modes with a negative Grüneisen parameter cancel under 1% of what the rest adds to the mean coefficient. In the coarser set that share is 1%.", "In DFT the crystal has no imaginary mode at the wavevectors that were calculated for these numbers, near the volume that zero-point motion gives it. It is stable throughout the zone in the learned potentials PET-OMAD, PET-MAD and PET-OMat, on structures that the potentials relaxed and DFT didn't.", "A separate calculation of its harmonic spectrum, by frozen waves, found no imaginary mode at its own wavevectors."]}, "run_times": {"this_property": ["The learned potential PET-OMAD, relaxation, and quasi-harmonic phonons in supercells (16-atom unit cell): 84 s on 4 vCPUs (Intel Xeon).", "The learned potential PET-MAD, relaxation, and quasi-harmonic phonons in supercells (16-atom unit cell): 2.8 min on 4 vCPUs (Intel Xeon).", "The learned potential PET-OMat, relaxation, and quasi-harmonic phonons in supercells (16-atom unit cell): 2.6 min on 4 vCPUs (AMD EPYC).", "r²SCAN single point, 16 runs (16 atoms, 150 k-points): 26 to 45 s each on 4 vCPUs (Intel Xeon), summing to 9.3 min.", "r²SCAN single point, 68 runs (32 atoms): from 31 s (72 k-points) to 2.9 min (80 k-points) on 16 vCPUs, summing to 2.0 h.", "Together these used 32 vCPU-hours."]}}